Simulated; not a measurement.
{"formula": "BaAg6Ga2", "space_group": "P4/mmm", "property": "orbital make-up of the electronic states", "method": {"name": "r²SCAN, with Löwdin's projections of the states", "program": "our DFT code", "known_error": "In our tests on 61 crystals, our DFT code and VASP agreed within 0.05 eV on a centre and 1 point on a share nine times in ten, but another choice of orbitals often changes a share by 10 to 60% of itself, and typically moves a centre by 0.1 eV, or by 0.3 for an early metal's d and 0.7 for a metal's p."}, "notes": ["Our DFT code projects the states on free atoms' orbitals, made orthogonal by Löwdin's method, and our own script averages over energy, so counts and shares are approximate.", "A shell's centre is the mean energy of the middle 80% of its filled states, over all its element's atoms, and its marks are the means around their 10% and 90% points. Its count includes its share of the bonds, so a formally empty shell has one too.", "Energies are from the Fermi level, and states are counted down to −12 eV, or −17 for Ba 5p, Ga 4s and Ga 4p. A shell may have gaps between its marks, so its centre is a mean and needn't be a level. Weight in a distant band can pull a mark far out, and the centre too.", "Densities of states are of both spins, and are converged to about 5%, except beside narrow peaks and in dips. Those at the Fermi level are averaged over about 0.1 eV, so beside a steep edge they take in its tail.", "The rest of the states lies in shells that aren't named, such as most elements' outer s, or in no orbital, as between the atoms. Most metals' empty p shells aren't projected on, so their neighbours' counts and shares take in part of that weight.", "The empty d shell of Ba is projected on for the shares, and not for the counts.", "The d shell of Ba is wide enough to take in part of the neighbours' states, so its weight at the Fermi level can be too high.", "These states are calculated without spin–orbit coupling, which would split Ba 5p."], "values": {"filled_shells": {"Ba 5p": {"electrons_per_atom": 6.0, "centre_eV": -13.56, "lower_mark_eV": -13.6, "upper_mark_eV": -13.0}, "Ag 4d": {"electrons_per_atom": 9.8, "centre_eV": -4.86, "lower_mark_eV": -6.0, "upper_mark_eV": -3.7}, "Ga 4s": {"electrons_per_atom": 1.4, "centre_eV": -6.41, "lower_mark_eV": -8.2, "upper_mark_eV": -2.0}, "Ga 4p": {"electrons_per_atom": 2.7, "centre_eV": -2.36, "lower_mark_eV": -6.3, "upper_mark_eV": -0.3}}, "states_at_the_fermi_level_per_eV_per_atom": 0.38, "mean_states_per_eV_per_atom_in_ranges_from_the_fermi_level": {"−1.5 to 0 eV": 0.37, "−0.3 to 0 eV": 0.36, "0 to 0.3 eV": 0.38, "0 to 1.5 eV": 0.34}, "shares_at_the_fermi_level_percent": {"Ga 4p": 39, "Ba 5d": 18, "Ag 4d": 8, "Ga 4s": 4, "the rest": 31}, "states_at_the_fermi_level_per_eV_per_atom_of_its_element": {"Ba 5d": 0.62, "Ag 4d": 0.046, "Ga 4s": 0.061, "Ga 4p": 0.67}}, "structure": {"cell": {"a": 4.774, "c": 8.213}, "sites": [["Ba", "1a", 0, 0, 0], ["Ag", "1b", 0, 0, 0.5], ["Ag", "1d", 0.5, 0.5, 0.5], ["Ag", "4i", 0, 0.5, 0.3114], ["Ga", "2h", 0.5, 0.5, 0.1587]], "relaxed_in": "r²SCAN", "starting_structure": "a calculated one from the Alexandria database"}, "ground_state": {"method": "r²SCAN", "program": "our DFT code", "energy_above_hull_meV_per_atom": 36, "magnetic_order": "none"}, "notes_on_the_results": {"notes": ["Within 1.5 eV of the Fermi level the density of states, per eV and atom and averaged over about 0.1 eV, is highest (0.42) at −0.60 eV. Within 1.5 eV of the Fermi level it is lowest (0.30) at +0.40 eV."]}, "run_times": {"this_property": ["Our DFT code, r²SCAN single point with density of states, 2 runs (9 atoms, 320 k-points, 1,568-point k-mesh for the density of states): 22 to 24 s each on 16 vCPUs (AMD EPYC).", "Of these, the runs added for the analysis of the shells (methods run: r²SCAN) used 5.9 vCPU-minutes.", "Of these, the runs added for the analysis of the Fermi level (methods run: r²SCAN) used 6.4 vCPU-minutes.", "A calculation may also rest on runs that weren't added for it."]}}